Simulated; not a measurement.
{"formula": "CrGeON", "space_group": "Pmc2_1", "property": "electric field gradients and quadrupole couplings", "method": {"name": "r²SCAN", "program": "dft", "known_error": "In our tests on 74 crystals, none a known magnet or with a U, 83 quadrupole couplings lay typically 10% from the measured ones, but small ones can be far off, and in four salts with nearly degenerate d orbitals Fe's Mössbauer splittings were mostly 1.6 to 3 times too large."}, "notes": ["The gradients are for atoms at rest. Vzz is the tensor's principal value of largest size. A coupling is the size of eQVzz/h, for the isotope's tabulated quadrupole moment Q (Stone, IAEA, INDC(NDS)-0833, 2021).", "The gradients are those of the magnetic state, whose order, uneven filling of the orbitals or slight distortion can give a site a gradient or an asymmetry that the structure's symmetry forbids. Where it makes a site's atoms differ, the largest is given. An NQR line leaves out the hyperfine field of that order, which would split it.", "The remaining notes are on the crystal's structure and ground state.", "r²SCAN can choose the wrong magnetic order, or give one to a crystal that really has none."], "caution": "Some of these results are doubtful; see the notes after them.", "structure": {"cell": {"a": 3.028, "b": 7.076, "c": 5.067}, "sites": [["Cr", "2a", 0, 0.0302, 0], ["Ge", "2b", 0.5, 0.3608, 0.3675], ["O", "2b", 0.5, 0.416, 0.7098], ["N", "2a", 0, 0.2245, 0.2941]], "relaxed_in": "r²SCAN", "starting_structure": "a calculated one from the Open Quantum Materials Database"}, "values": {"sites": {"Cr": {"Vzz_1e21_V_per_m2": -12.3, "asymmetry": 0.21, "isotope": "53Cr", "quadrupole_coupling_size_MHz": 44.6, "highest_NQR_line_MHz": 22.4}, "Ge": {"Vzz_1e21_V_per_m2": -6.44, "asymmetry": 0.63, "isotope": "73Ge", "quadrupole_coupling_size_MHz": 30.5, "highest_NQR_line_MHz": 4.92}, "O": {"Vzz_1e21_V_per_m2": 11.5, "asymmetry": 0.7, "isotope": "17O", "quadrupole_coupling_size_MHz": 7.15, "highest_NQR_line_MHz": 1.99}, "N": {"Vzz_1e21_V_per_m2": -4.52, "asymmetry": 0.84, "Vzz_axis": "at 86° to its shortest bond (to Ge)", "isotope": "14N", "quadrupole_coupling_size_MHz": 2.23, "highest_NQR_line_MHz": 2.14}}}, "ground_state": {"method": "r²SCAN", "program": "dft", "energy_above_hull_meV_per_atom": 569, "magnetic_order": "antiferromagnetic"}, "notes_on_the_results": {"notes": ["By Löwdin's projections, N's p orbital along the axis of Vzz holds 1.62 electrons, and the two across it 1.42 each on average. These counts move charge from anions to cations, so they compare only between sites with like neighbours, and to about 0.03 electron. In our tests such counts followed large changes of a gradient, but not always those of about 10%.", "Where the asymmetry is near 1, Vzz's sign and axis say little.", "The remaining notes are on the crystal's structure and ground state.", "The crystal's relaxation moved far from the starting structure.", "Without a U, the gap in r²SCAN of a compound with moments on an open d shell can be several times too narrow."]}, "run_times": {"this_property": ["r²SCAN single point with electric field gradients (16 atoms, 180 k-points, spin-polarised): 26 s on 16 vCPUs (AMD EPYC).", "r²SCAN single point (16 atoms, 180 k-points, spin-polarised): 33 s on 16 vCPUs (AMD EPYC).", "Together these used 16 vCPU-minutes."]}}